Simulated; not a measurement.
{"formula": "NaBaAs", "space_group": "P-62m", "property": "Bader charges", "method": {"name": "r²SCAN+rVV10, with Bader's analysis of the density", "program": "our DFT code", "known_error": "In our tests on over 100 crystals, our DFT code's and VASP's mean charges of an element differed by 0.01 e in the median, and by about 0.3 e at most, in perchlorates, where our DFT code's match a calculation with all the electrons."}, "notes": ["Sites are numbered by element in the order of the structure's list, and are given only where an element's atoms differ by 0.05 e or more.", "A Bader charge is not an oxidation state: in a salt it's usually smaller, and in an alloy it also counts how the atoms share the space.", "Our own script averages the atoms' charges, and gives any maximum of the density on a bond between two like atoms of a non-metal or metalloid to those atoms.", "The remaining notes are on the crystal's structure and ground state.", "The gap in r²SCAN+rVV10 is typically 20 to 30% too narrow, by our tests."], "structure": {"cell": {"a": 8.062, "c": 4.769}, "sites": [["Na", "3f", 0.2414, 0, 0], ["Ba", "3g", 0.585, 0, 0.5], ["As", "1b", 0, 0, 0.5], ["As", "2c", "1/3", "2/3", 0]], "relaxed_in": "r²SCAN+rVV10", "starting_structure": "a calculated one, made by putting other elements into a structure from the Materials Project or the Crystallography Open Database and relaxing it with the learned potential PET-OMat"}, "values": {"mean_charges_e": {"Na": 0.77, "Ba": 1.24, "As": -2.01}, "charges_of_unlike_sites_e": {"As1": -2.07, "As2": -1.98}, "mean_basin_volumes_Å3": {"Na": 10.7, "Ba": 30.6, "As": 48.2}}, "ground_state": {"method": "r²SCAN+rVV10", "program": "our DFT code", "energy_above_hull_meV_per_atom": 0, "magnetic_order": "none"}, "run_times": {"this_property": ["Our DFT code, r²SCAN+rVV10 single point with Bader charges (9 atoms, 200 k-points): 67 s on 4 vCPUs (Intel Xeon)."]}}